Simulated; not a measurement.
{"formula": "BaMg2F7", "space_group": "Cmmm", "property": "band gap and magnetic moments under pressure", "method": {"name": "r²SCAN, from cells of slightly less and more volume with the shape and atoms relaxed, at 0 K", "program": "dft", "known_error": "In our tests of r²SCAN on nine mostly stiff crystals without moments, the gap's dE/d ln V was on average 1.0 eV from the measured one and its dE/dP 7 meV per GPa, though a soft crystal's error per GPa can be many times that, and those tests say nothing of a magnet's slopes."}, "notes": ["The remaining notes are on the crystal's structure and ground state.", "Where the moments lie on non-metals, the gap in r²SCAN can be far narrower than a hybrid functional's.", "r²SCAN can choose the wrong magnetic order, or give one to a crystal that really has none."], "caution": "Some of these results are doubtful; see the notes after them.", "structure": {"cell": {"a": 6.335, "b": 10.525, "c": 3.897}, "sites": [["Ba", "2a", 0, 0, 0], ["Mg", "4j", 0, 0.2946, 0.5], ["F", "2c", 0.5, 0, 0.5], ["F", "4i", 0, 0.2791, 0], ["F", "8q", 0.2023, 0.1337, 0.5]], "relaxed_in": "r²SCAN", "starting_structure": "a calculated one from the Alexandria database"}, "values": {"gap_slope_with_pressure_meV_per_GPa": null, "gap_slope_with_log_volume_eV": null, "least_direct_gap_slope_with_log_volume_eV": null, "log_moment_slope_with_log_volume": null, "hydrostatic_bulk_modulus_GPa": null}, "ground_state": {"method": "r²SCAN", "program": "dft", "energy_above_hull_meV_per_atom": 97, "band_gap_eV": 0.53, "magnetic_order": "antiferromagnetic"}, "notes_on_the_results": {"notes": ["Under pressure the cell has a strain that costs next to nothing, so no slope is given.", "Its elastic constants didn't settle whether the structure is mechanically stable, and these results are for it with its symmetry kept."]}, "run_times": {"this_property": ["r²SCAN relaxation in a fixed cell, 5 runs (20 atoms, 144 k-points, spin-polarised): from 34 s (9 steps) to 57 s (10 steps) on 16 vCPUs (AMD EPYC), summing to 3.7 min."]}}